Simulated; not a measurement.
{"material": "amorphous Bi₆₁Al₁₅Ti₁₃Ge₁₁ oxide", "family": "optical oxide films and glasses", "design": {"base": "Bi", "second": "Ge", "second_percent": 11, "third": "Ti", "third_percent": 13, "fourth": "Al", "fourth_percent": 15}, "nominal_atomic_percent": {"Al": 5.73, "Bi": 23.28, "Ge": 4.2, "O": 61.83, "Ti": 4.96}, "method": "One cell of this glass, which learned potentials quenched from the melt and DFT then relaxed. One cell's values scatter about the glass's. Springs kept the hot anions from pairing. So fast a quench leaves more disorder than a real glass has, and the composition may really crystallise or unmix. VASP then calculated the cells in r²SCAN+rVV10 at one k-point, without spin. A cell counts as relaxed if no force is over 0.15 eV/Å. A learned potential proposes how the ions follow a strain or a field, and directions in which it slides are pinned. That can leave one cell's modulus a fifth too high. The moduli are Voigt's averages, an upper bound. Neighbours are counted within 1.32 times the cation's usual distance to its three nearest anions, and their means are over the cations. The mean bond length averages each kind of bond's median. The formation energy is from the elements' crystals and molecules, whose runs had their own cutoff and k-meshes, with no correction. The electrons' responses are plain r²SCAN's. ε∞ and the Born charges are from our DFT code, by perturbation theory on a 3×3×3 mesh, and the ions' part of κ from its r²SCAN+rVV10 forces at one k-point. For the charges and the ions' part, our DFT code first relaxed each cell's atoms and volume again, in r²SCAN+rVV10. ε∞, the other values and any relaxed structure shown are of the cells as VASP had relaxed them. The spectrum is VASP's, of independent electrons on a 2×2×2 mesh, with the empty bands raised by HSE06's shift. Tauc's line is fitted where α is 30,000 to 200,000 per cm, and no gap is given where it ends well below the cells' lowest transitions. The index is at 633 nm, from our DFT code's ε∞, with that spectrum's dispersion.", "check_against_measurements": {"summary": "Against measurements on dense films and bulk glasses of oxides and oxynitrides, this method's mean error, and its root-mean-square error in a change, were: density 1% low and 5% (45 cases); Young's modulus 18% low and 21% (29 cases); index 1% high and 3% (34 cases); dielectric constant κ 3% low and 37% (76 cases); Tauc gap 13% low and 23% (31 cases, and 1 with no value). Over amorphous materials of all sorts, they were 1% high and 2% for 50 bond lengths, and 1% high and 13% for 53 coordination numbers. No formation energy or thermal conductivity was compared. Those cases had ε∞, the Born charges and the forces from VASP, so the index and κ with our DFT code's haven't been compared with measurements.", "properties": {"density": {"bar": "met", "least_change_taken_as_resolved": "12%"}, "Young's modulus": {"bar": "missed, with an error in a change of 21% (23% among films), against a bar of 11% and 64% for predicting no change", "least_change_taken_as_resolved": "26%"}, "refractive index": {"bar": "missed, with an error in a change of 4.1% among films, against a bar of 3.5% and 19% for predicting no change", "least_change_taken_as_resolved": "7%"}, "dielectric constant κ": {"bar": "missed, with an error in a change of 37% (45% among films), against a bar of 15% and 90% for predicting no change", "least_change_taken_as_resolved": "57%"}, "Tauc gap": {"bar": "missed, with an error in a change of 23%, against a bar of 9% and 39% for predicting no change", "least_change_taken_as_resolved": "26%"}, "mean bond length": {"bar": "missed, with an error in a change of 2.7% among films, against a bar of 2% and 22% for predicting no change", "least_change_taken_as_resolved": "4%"}, "mean coordination number": {"bar": "missed, with an error in a change of 13% (15% among films), against a bar of 10% and 69% for predicting no change", "least_change_taken_as_resolved": "17%"}}}, "atoms_in_the_cell": {"Al": 6, "Bi": 24, "Ge": 4, "O": 63, "Ti": 5}, "density_g_per_cm3": 7.022, "youngs_modulus_gpa": 50.245, "mean_coordination": 4.974, "mean_bond_length_angstrom": 2.142, "formation_energy_ev_per_atom": -1.934, "static_dielectric_constant": 27.54, "refractive_index": 2.243, "tauc_gap_ev": 3.561, "bulk_modulus_gpa": 39.574, "shear_modulus_gpa": 19.499, "electronic_dielectric_constant": 4.727, "hse06_gap_between_levels_at_gamma_ev": 3.589, "failures": [], "structure_from_the_learned_potential": {"cubic_cell_side_angstrom": 11.751, "positions_angstrom": {"Al": [[7.205, 6.86, 2.737], [4.065, 4.408, 6.519], [0.203, 7.612, 9.382], [4.164, 1.115, 10.082], [3.654, 6.32, 4.235], [5.212, 7.177, 0.495]], "Bi": [[9.566, 7.336, 4.663], [5.527, 4.051, 2.211], [0.26, 11.363, 8.34], [4.708, 9.51, 3.24], [6.135, 8.045, 6.028], [0.721, 2.234, 11.407], [1.176, 8.893, 5.412], [3.52, 11.475, 0.731], [2.551, 1.029, 4.172], [6.382, 2.364, 7.836], [0.149, 10.706, 1.935], [3.163, 6.955, 8.122], [7.58, 4.457, 5.393], [9.571, 4.329, 2.287], [10.25, 2.812, 7.767], [6.402, 0.993, 4.181], [3.766, 10.978, 6.964], [7.475, 0.994, 10.997], [5.797, 9.777, 10.005], [2.097, 2.627, 7.637], [4.174, 4.437, 10.475], [7.909, 10.616, 7.54], [10.399, 11.497, 5.209], [8.073, 9.726, 1.549]], "Ge": [[2.363, 8.426, 11.565], [9.799, 9.818, 10.075], [0.979, 6.901, 2.502], [9.529, 1.035, 2.051]], "O": [[9.344, 6.044, 6.633], [2.046, 0.53, 6.946], [9.611, 5.234, 4.124], [5.934, 0.98, 6.251], [7.352, 5.194, 2.127], [1.971, 0.275, 2.113], [5.51, 1.705, 11.043], [11.598, 4.164, 6.444], [0.347, 8.404, 3.057], [3.2, 3.016, 5.89], [2.801, 1.337, 11.249], [9.868, 11.337, 9.159], [6.293, 9.716, 4.524], [6.839, 3.037, 3.926], [6.673, 10.805, 11.704], [3.865, 8.065, 4.371], [0.359, 11.362, 4.04], [4.0, 1.952, 8.574], [9.489, 11.107, 2.724], [1.573, 7.137, 0.784], [2.198, 6.071, 3.349], [3.409, 4.672, 8.189], [8.436, 9.101, 9.137], [6.793, 11.564, 9.112], [8.297, 2.807, 6.67], [8.682, 7.779, 2.361], [4.705, 5.497, 0.702], [10.932, 0.815, 0.99], [11.268, 9.943, 6.358], [1.068, 6.539, 8.124], [8.265, 8.494, 6.521], [9.875, 2.306, 3.206], [11.596, 5.656, 1.933], [4.056, 8.5, 0.214], [4.987, 5.31, 3.734], [4.075, 11.099, 10.081], [4.518, 6.475, 9.955], [1.893, 10.054, 0.3], [9.536, 9.894, 0.051], [5.986, 9.693, 7.497], [5.764, 4.034, 6.681], [3.392, 10.905, 4.8], [4.517, 1.244, 3.263], [6.262, 4.469, 9.883], [7.931, 1.299, 1.416], [5.828, 7.765, 2.1], [3.599, 5.976, 5.947], [8.93, 3.256, 9.734], [10.748, 4.177, 11.673], [10.541, 7.507, 8.241], [10.831, 4.778, 8.737], [1.953, 7.96, 9.957], [7.377, 6.873, 4.498], [11.435, 9.26, 9.905], [2.456, 9.27, 7.187], [1.652, 4.338, 11.208], [11.118, 0.898, 6.815], [6.615, 7.4, 11.213], [6.765, 6.901, 8.053], [11.319, 6.528, 10.655], [0.055, 7.009, 5.642], [0.35, 1.614, 9.447], [8.551, 6.166, 9.659]], "Ti": [[9.733, 4.769, 10.121], [6.593, 6.239, 9.751], [11.358, 5.838, 7.03], [0.369, 5.463, 0.056], [8.78, 7.265, 7.981]]}}, "structure_relaxed_by_dft": {"cubic_cell_side_angstrom": 11.667, "positions_angstrom": {"Al": [[7.196, 6.723, 2.704], [4.06, 4.404, 6.467], [0.204, 7.588, 9.33], [4.106, 1.118, 9.977], [3.637, 6.244, 4.174], [5.205, 7.098, 0.497]], "Bi": [[9.539, 7.3, 4.602], [5.542, 3.925, 2.193], [0.295, 11.242, 8.178], [4.662, 9.48, 3.178], [6.077, 7.941, 5.922], [0.668, 2.264, 11.332], [1.179, 8.916, 5.368], [3.508, 11.472, 0.749], [2.522, 1.035, 4.198], [6.321, 2.322, 7.83], [0.149, 10.614, 1.889], [3.15, 6.958, 8.061], [7.604, 4.397, 5.414], [9.552, 4.176, 2.335], [10.174, 2.734, 7.833], [6.392, 0.946, 4.154], [3.823, 10.958, 6.944], [7.417, 0.983, 10.951], [5.734, 9.694, 9.938], [2.019, 2.659, 7.512], [4.106, 4.386, 10.402], [7.805, 10.559, 7.399], [10.295, 11.548, 5.137], [7.994, 9.541, 1.504]], "Ge": [[2.364, 8.363, 11.532], [9.728, 9.809, 9.927], [0.965, 6.804, 2.562], [9.41, 0.967, 2.076]], "O": [[9.284, 5.987, 6.6], [2.067, 0.568, 6.7], [9.597, 5.157, 4.142], [5.841, 0.904, 6.228], [7.391, 5.077, 2.059], [1.909, 0.324, 2.084], [5.443, 1.726, 10.952], [11.609, 4.109, 6.498], [0.342, 8.335, 3.072], [3.16, 3.07, 5.768], [2.745, 1.379, 11.126], [9.802, 11.307, 8.96], [6.298, 9.639, 4.44], [6.819, 3.014, 3.909], [6.554, 10.736, 0.001], [3.734, 8.004, 4.23], [0.375, 11.229, 4.026], [3.975, 1.927, 8.454], [9.349, 10.937, 2.701], [1.586, 7.067, 0.843], [2.146, 5.883, 3.377], [3.357, 4.645, 8.122], [8.359, 9.058, 9.02], [6.724, 11.485, 9.038], [8.246, 2.655, 6.631], [8.696, 7.624, 2.346], [4.708, 5.414, 0.688], [10.791, 0.81, 0.974], [11.171, 9.972, 6.389], [1.061, 6.497, 8.101], [8.198, 8.438, 6.427], [9.83, 2.091, 3.367], [11.465, 5.601, 1.953], [4.063, 8.44, 0.25], [4.987, 5.255, 3.678], [4.005, 11.02, 9.996], [4.486, 6.454, 9.91], [1.892, 9.985, 0.364], [9.445, 9.899, 11.648], [5.895, 9.595, 7.409], [5.74, 4.001, 6.652], [3.449, 10.802, 4.752], [4.506, 1.224, 3.207], [6.2, 4.419, 9.752], [7.824, 1.392, 1.473], [5.85, 7.678, 2.085], [3.657, 5.998, 5.909], [8.795, 3.22, 9.754], [10.644, 4.167, 11.629], [10.466, 7.461, 8.19], [10.709, 4.744, 8.737], [1.942, 7.912, 9.922], [7.357, 6.742, 4.463], [11.385, 9.278, 9.751], [2.443, 9.228, 7.173], [1.623, 4.355, 11.123], [11.133, 1.016, 6.7], [6.606, 7.366, 11.13], [6.689, 6.847, 7.95], [11.196, 6.574, 10.635], [0.074, 6.974, 5.609], [0.276, 1.712, 9.349], [8.464, 6.157, 9.574]], "Ti": [[9.599, 4.755, 10.104], [6.504, 6.197, 9.652], [11.288, 5.799, 6.997], [0.344, 5.477, 0.08], [8.705, 7.233, 7.919]]}}, "run_times": ["r²SCAN response to a field in our DFT code, 8 runs (100 to 102 atoms): 31 to 51 s each on one H100.", "r²SCAN+rVV10 relaxation in our DFT code, 4 runs (100 to 102 atoms): 81 to 278 s each on 8 vCPUs (AMD EPYC, Intel Xeon).", "r²SCAN+rVV10 force constants in our DFT code, along moves proposed by the learned potential PET-MAD-S 1.6, 4 runs (100 to 102 atoms): 170 to 743 s each on 8 vCPUs (AMD EPYC, Intel Xeon)."]}